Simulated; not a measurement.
{"formula": "ScZr2Au", "space_group": "Immm", "property": "magnetic ground state among collinear orders", "method": {"name": "r²SCAN", "program": "dft", "known_error": "On metals with no moment on V to Ni or in an f shell in our tests, it told rightly whether a magnet has a net moment or is an antiferromagnet in 4 of 7, gave moments to 7 of 18 that have no magnetic order, and made weak magnets' moments several times too large. Its competing phases and elements may have used any of our builds. Put on one zero, their energies agreed within 0.13 meV per atom in nine of ten, but about one magnetic run in fifty ended in another state."}, "notes": ["The moments are spins alone, and a site's is that within a sphere whose radius is about 0.4 of its atom's shortest bond.", "The values with spin–orbit coupling rest on a further run, with no atom moved and the spins started along c. All the others leave it out."], "caution": "Some of these results are doubtful; see the notes after them.", "structure": {"cell": {"a": 3.588, "b": 4.625, "c": 10.136}, "sites": [["Sc", "2a", 0, 0, 0], ["Zr", "4j", 0.5, 0, 0.2616], ["Au", "2c", 0.5, 0.5, 0]], "relaxed_in": "r²SCAN", "starting_structure": "a calculated one from the Alexandria database"}, "values": {"magnetic_order": "antiferromagnetic", "kind_of_order_is_decided_in_this_method": false, "net_moment_μB_per_formula_unit": 0.0, "site_moments_μB": {"Zr": [0.28, -0.28]}, "with_spin_orbit": {"sizes_of_spin_moments_μB": {"Zr": 0.26}}, "without_it_on_the_same_k_points": {"sizes_of_spin_moments_μB": {"Zr": 0.26}}, "list_of_orders": [{"order": "the ground state's order (spins opposed in half of the Zr–Zr pairs at 2.93 Å)", "energy_meV_per_magnetic_atom": -3.0}, {"order": "no moments", "energy_meV_per_magnetic_atom": 0}]}, "ground_state": {"method": "r²SCAN", "program": "dft", "energy_above_hull_meV_per_atom": 110}, "notes_on_the_results": {"notes": ["By their coarse meshes of k-points, the list's energies can be several meV off.", "The magnetic order is undecided, since the lowest states are too close to rank with confidence. The values are for one of them. Spins are opposed in half of the Zr–Zr pairs at 2.94 Å and in all at 3.59 Å. The spins form (101) layers 1.6 to 1.8 Å apart, two up and two down. DFT often gives a metal weak moments that the real one lacks, so this one's may not be real.", "This is the lowest state found from nine collinear starts. The list's distances and energies, per Zr, are from rougher runs with fewer k-points, on the structure relaxed from parallel spins. With the two compared states relaxed and with the full k-points, this state lies 3.8 meV per Zr below the state without moments.", "In its magnetic order, a distortion strains the crystal by up to 0.4%, which is averaged out in the structure that is given."]}}